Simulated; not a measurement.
{"formula": "TbCo2Si2", "space_group": "I4/mmm", "property": "surface energy and work function", "of": {"face": "(1 0 1)", "termination": "half a plane of Tb, with Co at 0.90 Å beneath it as cut"}, "method": {"name": "r²SCAN on a slab", "program": "our DFT code", "known_error": "In our r²SCAN tests, work functions were 0.2 eV too low on average and up to 0.7 (37 faces of 16 crystals), and five elements' mean surface energies within 21% of measurement; compounds' are untested."}, "notes": ["The slab has no spin, so any moment that Co would take up at the face is left out.", "The surface stress is rough: in our test on one face of a metal, it went from 0.8 to 1.9 N/m with the mesh and the thickness.", "The cut leaves half of one plane on each side, and a face that ends in a whole plane can have very different values.", "The cut breaks 19.8 Tb–Co (3.11 Å), 19.8 Tb–Si (3.01 Å), 9.9 Co–Co (2.73 Å) and 9.9 Co–Si (2.25 Å) bonds per nm², for the two new faces together.", "The slab is bare and stoichiometric. A learned potential (PET-OMat) chose its cut and starting positions, from which r²SCAN relaxed it. A reconstruction may have been missed, and no other thickness was tried.", "The remaining notes are on the crystal's structure and ground state.", "Tb is calculated as trivalent, with its 4f electrons held in the core, so their moment and levels are left out. Its PAW file is pslibrary's, regenerated with an added f projector that was set by agreement with VASP."], "structure": {"cell": {"a": 3.855, "c": 9.74}, "sites": [["Tb", "2a", 0, 0, 0], ["Co", "4d", 0, 0.5, 0.25], ["Si", "4e", 0, 0, 0.3701]], "relaxed_in": "r²SCAN", "starting_structure": "a measured one from the Crystallography Open Database", "slab": {"atoms": 40, "thickness_A": 14.3, "surface_cell": {"a": 3.85, "b": 10.48, "gamma": 90.0}}}, "values": {"surface_energy_J_per_m2": 2.33, "work_function_eV": 3.38, "tensile_surface_stress_averaged_over_directions_N_per_m": 0.6, "outer_atoms_move_out_from_slab_middle_A": {"Tb": -0.2}}, "ground_state": {"method": "r²SCAN", "program": "our DFT code", "energy_above_hull_meV_per_atom": 0, "magnetic_order_without_4f_moments": "none"}, "notes_on_the_results": {"notes": ["Another cut of this face gives 2.3 J/m²."]}, "run_times": {"this_property": ["The learned potential PET-OMat, first guess at the structure, which DFT may not use (5 atoms): 7 s on 4 vCPUs (Intel Xeon).", "The learned potential PET-OMat, screening and relaxations of candidate slabs, 3 runs (at most 112 atoms): from 32 s (1 face) to 2.2 min (13 faces) on 16 vCPUs (AMD EPYC), summing to 3.5 min.", "Our DFT code, r²SCAN relaxation in a fixed cell, 5 runs (cell with vacuum): from 20 s (15 atoms, 100 k-points, 5 steps) to 68 s (40 atoms, 40 k-points, 6 steps) on 16 vCPUs (AMD EPYC), summing to 3.4 min.", "Our DFT code, r²SCAN single point, 4 runs: from 34 s (5 atoms, 3,150 k-points) to 60 s (5 atoms, 2,835 k-points) on 4 vCPUs (AMD EPYC), summing to 3.0 min.", "Our DFT code, r²SCAN single point, 6 runs: from 25 s (10 atoms, 1,710 k-points) to 78 s (40 atoms, 90 k-points, cell with vacuum) on 16 vCPUs, summing to 4.7 min.", "Together these used 3.3 vCPU-hours.", "These runs were for 5 cuts of its faces together."]}}